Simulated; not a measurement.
{"formula": "NbRhZn", "space_group": "Imm2", "property": "Bader charges", "method": {"name": "r²SCAN, with Bader's analysis of the density", "program": "our DFT code", "known_error": "In our tests on over 100 crystals, our DFT code's and VASP's mean charges of an element differed by 0.01 e in the median, and by about 0.3 e at most, in perchlorates, where our DFT code's match a calculation with all the electrons."}, "notes": ["A Bader charge is not an oxidation state: in a salt it's usually smaller, and in an alloy it also counts how the atoms share the space.", "Our own script averages the atoms' charges, and gives any maximum of the density on a bond between two like atoms of a non-metal or metalloid to those atoms.", "Electrons between the atoms, as in an electride, count as an atom's unless the density has a maximum there."], "values": {"mean_charges_e": {"Nb": 1.01, "Rh": -0.94, "Zn": -0.07}, "mean_basin_volumes_Å3": {"Nb": 14.1, "Rh": 17.9, "Zn": 13.0}}, "structure": {"cell": {"a": 2.833, "b": 3.862, "c": 8.215}, "sites": [["Nb", "2a", 0, 0, 0], ["Rh", "2a", 0, 0, 0.3261], ["Zn", "2a", 0, 0, 0.6708]], "relaxed_in": "r²SCAN", "starting_structure": "a calculated one from the Alexandria database"}, "ground_state": {"method": "r²SCAN", "program": "our DFT code", "energy_above_hull_meV_per_atom": 90, "magnetic_order": "none"}, "run_times": {"this_property": ["Our DFT code, r²SCAN single point with Bader charges (3 atoms, 4,608 k-points): 37 s on 4 vCPUs (Intel Xeon)."]}}